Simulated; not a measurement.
{"fragment": "Si", "formula": "Si", "face": "δ-Ni₂Si(100)", "about": "Part of a network of reactions for the thermal atomic layer deposition of Ni2Si on itself. The slab was cut from the crystal at rev-vdW-DF2's lattice (a = 5.016, b = 3.715, c = 7.040 Å), and is 6.9 Å thick, with its lowest 44% of atoms held and Ni outermost. In rev-vdW-DF2 it had the lowest surface energy, by only 1 to 3%, of 57 endings of 9 low-index faces that aren't polar, each in its smallest cell, at chemical potentials midway between those of the film's equilibria with its two neighbouring solids. In rev-vdW-DF2's tests of this slab with Cl, CO and an adatom, a finer k-mesh than the energies' moved an energy of adsorption by up to 0.007 eV (0.5%), a wider cell (where the site was the same) by 0.009 eV (0.7%), and more held layers by 0.07 eV (5.0%), where the percentages are of those energies' mean size. The film is taken to be this form of the crystal, though it may grow in another, or be amorphous.", "method": "Plane-wave PAW DFT. rev-vdW-DF2 made the structures and vibrations, from starts that learned potentials proposed, and r²SCAN+rVV10, optB88-vdW and RPBE are single points on those structures. optB88-vdW is close kin to rev-vdW-DF2, so their agreement shows little, and RPBE has no dispersion, so it binds large fragments too weakly. A star marks what is adsorbed. Each fragment is alone in its cell on a clean face, where a film that grows is crowded and rough. Energies are electronic, with no zero-point energy unless they say so. The slab is Ni48Si24, with its lowest 32 atoms held, in a cell of 1.05 nm² by 20 Å, with a dipole correction. Its k-mesh is 2×2 shifted for structures and 3×3 for energies, which are extrapolated from a Gaussian smearing of 0.2 eV. Each energy had a search for lower electronic states. rev-vdW-DF2's also tested for a magnet, and the other methods have spin only where it found one. Free molecules and solids were relaxed in rev-vdW-DF2 too, in cells and meshes of their own, and each method has one cutoff for them and the slab. Atoms count as bonded within 1.22 times the sum of their covalent radii plus 0.1 Å, and hollows of different stacking aren't told apart. Wavenumbers are with the slab held still, so by the reduced mass the stretch of a bond to one of its atoms is too low, by up to about half where that atom is much the lighter.", "search": "The learned potential PET-MAD relaxed 32 starts, which were made by docking it at random sites. Another learned potential relaxed 48 more starts. DFT relaxed 3 of the proposed structures.", "known_errors": ["Against 9 binding energies of H, O and small molecules on Ru, Rh and Ir, derived from measurements, the mean absolute error was 0.33 eV (29% of the mean size) in rev-vdW-DF2, 0.49 (43%) in r²SCAN+rVV10, 0.33 (29%) in optB88-vdW and 0.29 (25%) in RPBE. In rev-vdW-DF2, all of them were too strong. RPBE's error is mostly that of NH₃ and two alkanes, which it binds too weakly or not at all. In rev-vdW-DF2, 7 differences between them of over 0.2 eV (0.61 on average) were 25% off, and 100% had the right sign. So rev-vdW-DF2 missed our pass mark (0.2 eV and 25%, with differences under 50% off and 85% right in sign). Trends between faces are barely tested. No measured case had a halogen, a precursor or a large ligand, or was on Mo or a compound.", "No measured case had B, Si, P, a bare cluster or a C–C scission, and the error in an energy of formation grows with each atom.", "A random 75 early fragments were searched again, about three times as hard and from another seed. In rev-vdW-DF2 that found a state over 0.1 eV lower (3% of a mean formation energy) in 6 of them, by at most 0.8 eV. The larger ones among them had had about 50 to 65 starts on PET-MAD, where later ones have 112."], "formation_energy_eV": {"reaction": "SiH4(g) → Si* + 2 H2(g)", "rev-vdW-DF2": -0.67, "r²SCAN+rVV10": -0.56, "optB88-vdW": -0.53, "RPBE": -0.51, "range": "0.16 eV, 28% of their mean size (0.14 eV without RPBE)", "signs": "agree"}, "in_rev-vdW-DF2": {"bonded": "Si to 4 Ni and 1 Si", "bonds_to_the_slab_Å": {"Si1–Ni(s)": [2.35, 2.35, 2.45, 2.45], "Si1–Si(s)": [2.39]}, "bader_charge_e": 0.18, "work_function_eV": {"clean": 4.95, "with_it": 5.02}, "d_band_centre_of_the_bonded_atoms_when_clean_eV": -1.48, "largest_move_of_a_slab_atom_Å": 0.76, "wavenumbers_cm-1": "151 226 318", "poses_and_their_eV_above_it_on_the_structures_mesh": [["Si to 4 Ni and 1 Si", 0.0], ["Si to 3 Ni and 1 Si", 0.07], ["Si to 3 Ni and 3 Si", 0.13]], "structure_Å": "Si1 0.00 0.00 1.00; Si(s) -0.07 -0.07 -1.39; Ni(s) 1.99 -0.32 -0.38; Ni(s) -0.43 1.97 -0.38; Ni(s) -2.13 0.18 0.04; Ni(s) 0.29 -2.12 0.04"}, "notes_on_the_results": {"doubts": ["It moves an atom of the slab by 0.76 Å, so it doesn't simply lie on the face as that was cut."]}, "run_times": ["a search for a fragment's poses with the learned potential PET-MAD (73 atoms): 103 s on 16 vCPUs (AMD EPYC).", "relaxations with a learned potential, and not DFT (73 atoms): 6 s on one shared H100.", "rev-vdW-DF2 relaxation of a slab, 4 runs (72 to 73 atoms): 23 to 56 s each on 16 vCPUs (AMD EPYC).", "rev-vdW-DF2 single point on a slab, with a search for lower electronic states, 4 runs (72 to 73 atoms): 23 to 330 s each on 16 vCPUs (AMD EPYC).", "r²SCAN+rVV10 single point on a slab, with a search for lower electronic states, 2 runs (72 to 73 atoms): 74 to 119 s each on 16 vCPUs (AMD EPYC).", "optB88-vdW single point on a slab, with a search for lower electronic states, 2 runs (72 to 73 atoms): 31 to 54 s each on 16 vCPUs (AMD EPYC).", "RPBE single point on a slab, with a search for lower electronic states, 2 runs (72 to 73 atoms): 31 s each on 16 vCPUs (AMD EPYC).", "rev-vdW-DF2 force constants of an adsorbate by finite differences in the DFT code (73 atoms): 72 s on 16 vCPUs (AMD EPYC)."]}